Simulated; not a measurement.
{"formula": "Hf6Cu7Zn16", "space_group": "Fm-3m", "property": "plasma frequency and Fermi velocity", "method": {"name": "r²SCAN", "program": "The DFT code and BoltzTraP2 26.3.1", "known_error": "In our tests on 28 metals, its plasma frequencies missed the measured ones by 13% in the median and were mostly too high, most of all in the magnets Fe and FeSn, at 1.7 and 2.6 times the measured."}, "notes": ["BoltzTraP2 interpolated the bands from 328 irreducible k-points. The sums over the Fermi surface are at 300 K, without spin–orbit coupling. The plasma frequency is Drude's, unscreened. All electrons are taken to have one mean free path λ, which isn't calculated. Correlations that make electrons heavier are left out."], "values": {"plasma_frequency_eV": 2.49, "rms_fermi_velocity_1e5_m_per_s": 2.78, "resistivity_times_mean_free_path_1e-16_ohm_m2": 28.6}, "structure": {"cell": {"a": 11.923}, "sites": [["Hf", "24e", 0.3059, 0, 0], ["Cu", "4a", 0, 0, 0], ["Cu", "24d", 0, 0.25, 0.25], ["Zn", "32f", 0.1198, 0.1198, 0.1198], ["Zn", "32f", 0.3327, 0.3327, 0.3327]], "relaxed_in": "r²SCAN", "starting_structure": "a calculated one from the Materials Project"}, "ground_state": {"method": "r²SCAN", "program": "dft", "energy_above_hull_meV_per_atom": 0, "magnetic_order": "none"}, "notes_on_the_results": {"notes": ["On their own k-mesh, these sums have 0.45 states per eV and atom at the Fermi level."]}, "run_times": {"this_property": ["r²SCAN single point with band energies, 9 runs (29 atoms, 5×5×5 k-mesh): from 12 s (bands at 16 k-points) to 2.1 min (bands at 320 k-points) on 16 vCPUs (AMD EPYC), summing to 11 min.", "BoltzTraP2, band interpolation and Boltzmann transport, 5 runs (29 atoms, 11 bands): from 3 s (16 irreducible k-points) to 8 s (328 irreducible k-points) on 4 vCPUs (AMD EPYC), summing to 25 s.", "Together these used 2.9 vCPU-hours."]}}